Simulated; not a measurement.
{"formula": "C12H20N6O2", "space_group": "P-1", "property": "orbital make-up of the electronic states", "method": {"name": "r²SCAN+rVV10, with Löwdin's projections of the states", "program": "our DFT code", "known_error": "In our tests on 61 crystals, our DFT code and VASP agreed within 0.05 eV on a centre and 1 point on a share nine times in ten, but another choice of orbitals often changes a share by 10 to 60% of itself, and typically moves a centre by 0.1 eV, or by 0.3 for an early metal's d and 0.7 for a metal's p."}, "notes": ["Our DFT code projects the states on free atoms' orbitals, made orthogonal by Löwdin's method, and our own script averages over energy, so counts and shares are approximate.", "A shell's centre is the mean energy of the middle 80% of its filled states, over all its element's atoms, and its marks are the means around their 10% and 90% points. Its count includes its share of the bonds, so a formally empty shell has one too.", "Energies are from the valence-band top, and states are counted down to −12 eV. A shell may have gaps between its marks, so its centre is a mean and needn't be a level. Weight in a distant band can pull a mark far out, and the centre too.", "The shares of the highest filled and the lowest empty state are means over any states that are degenerate with them. Those within 0.3 eV can differ, since a flatter band nearby can outweigh that state.", "The rest of the states lies in shells that aren't named, such as most elements' outer s, or in no orbital, as between the atoms.", "The remaining notes are on the crystal's structure and ground state.", "In a crystal of molecules, the gap in r²SCAN+rVV10 was typically 35 to 45% narrower than by G₀W₀ in our tests."], "caution": "Some of these results are doubtful; see the notes after them.", "structure": {"cell": {"a": 6.296, "b": 7.164, "c": 7.663, "alpha": 93.66, "beta": 109.47, "gamma": 94.28}, "sites": [["C", "2i", 0.0316, 0.255, 0.4711], ["C", "2i", 0.1543, 0.8137, 0.8801], ["C", "2i", 0.2319, 0.6317, 0.9615], ["C", "2i", 0.2499, 0.3463, 0.4712], ["C", "2i", 0.3151, 0.895, 0.6342], ["C", "2i", 0.4703, 0.5967, 0.9692], ["H", "2i", -0.0135, 0.8359, 0.8854], ["H", "2i", 0.113, 0.5127, 0.8807], ["H", "2i", 0.2294, 0.4829, 0.4151], ["H", "2i", 0.2225, 0.638, 0.102], ["H", "2i", 0.2727, 0.9338, 0.9571], ["H", "2i", 0.3179, 0.913, 0.3605], ["H", "2i", 0.32, 0.2591, 0.3859], ["H", "2i", 0.3681, 0.3652, 0.6135], ["H", "2i", 0.4066, 0.2934, 0.9373], ["H", "2i", 0.4857, 0.6079, 0.8317], ["O", "2i", 0.5005, 0.0234, 0.2626], ["N", "2i", 0.0183, 0.774, 0.3798], ["N", "2i", 0.1434, 0.8143, 0.6874], ["N", "2i", 0.2348, 0.8636, 0.4464]], "relaxed_in": "r²SCAN+rVV10", "starting_structure": "a measured one from the Crystallography Open Database"}, "values": {"filled_shells": {"C 2p": {"electrons_per_atom": 2.7, "centre_eV": -5.14, "lower_mark_eV": -8.9, "upper_mark_eV": -2.3}, "H 1s": {"electrons_per_atom": 0.7, "centre_eV": -5.25, "lower_mark_eV": -9.6, "upper_mark_eV": -2.4}, "O 2p": {"electrons_per_atom": 4.7, "centre_eV": -3.41, "lower_mark_eV": -6.9, "upper_mark_eV": -0.6}, "N 2p": {"electrons_per_atom": 3.4, "centre_eV": -5.14, "lower_mark_eV": -10.2, "upper_mark_eV": -0.9}}, "shares_within_0.3_eV_of_the_valence_band_top_percent": {"N 2p": 53, "O 2p": 25, "C 2p": 18, "H 1s": 2, "the rest": 1}, "shares_within_0.3_eV_of_the_conduction_band_bottom_percent": {"C 2p": 41, "N 2p": 41, "H 1s": 10, "the rest": 7}, "shares_of_the_highest_filled_state_percent": {"N 2p": 54, "O 2p": 26, "C 2p": 17, "H 1s": 2, "the rest": 1}, "shares_of_the_lowest_empty_state_percent": {"N 2p": 39, "C 2p": 38, "H 1s": 14, "the rest": 9}}, "ground_state": {"method": "r²SCAN+rVV10", "program": "our DFT code", "energy_above_hull_meV_per_atom": 142, "magnetic_order": "none"}, "notes_on_the_results": {"notes": ["What a shell has below the lowest energy that is counted, as in the 2s bands of N, O and F, is left out, so its count can be short. That limit may run through a band here, so the marks and centres of N 2p may depend on it."]}, "run_times": {"this_property": ["Our DFT code, r²SCAN+rVV10 single point with density of states (40 atoms, 80 k-points, 640-point k-mesh for the density of states): 56 s on 16 vCPUs (AMD EPYC)."]}}